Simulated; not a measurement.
{"formula": "Ag2HgGeS4", "space_group": "Pc", "property": "self-trapping of a carrier as a small polaron", "of": {"carrier": "electron"}, "method": {"name": "r²SCAN supercell at one k-point, searched from several distortions in PBEsol, with the carrier's self-interaction avoided by taking its energy from an orbital of the distorted, neutral cell and its forces from a run with a twentieth of it, and corrected for the cell's size", "program": "VASP 6.6.1, with our DFT code for the permittivities, and pydefect 0.10.1 for the correction", "known_error": "In 34 cases in oxides and halides, of which only three were free holes, it agreed with measurement on whether a carrier traps itself."}, "notes": ["A starting distortion around a single atom was calculated for Ge, Hg and Ag, and for no other element.", "Only a few of the crystal's bonds and sites were distorted, so a trap elsewhere isn't ruled out.", "The values leave out spin–orbit coupling.", "The remaining notes are on the crystal's structure and ground state.", "r²SCAN puts Cu's and Ag's filled d levels too high, so such a compound's gap is typically 0.6 to 1.1 eV too narrow, and can close."], "structure": {"cell": {"a": 6.661, "b": 6.928, "c": 10.405, "beta": 129.46}, "sites": [["Ag", "2a", 0, 0.1512, 0], ["Ag", "2a", 0.2283, 0.317, 0.7537], ["Hg", "2a", 0.7211, 0.3116, 0.2383], ["Ge", "2a", 0.491, 0.1822, 0.4975], ["S", "2a", 0.1596, 0.1835, 0.5001], ["S", "2a", 0.3676, 0.3322, 0.267], ["S", "2a", 0.6081, 0.1179, 0.9922], ["S", "2a", 0.8278, 0.3295, 0.7285]], "relaxed_in": "r²SCAN", "starting_structure": "a calculated one from the Materials Project"}, "values": {"trapping_energy_eV": 0.0}, "ground_state": {"method": "r²SCAN", "program": "our DFT code", "energy_above_hull_meV_per_atom": 0, "magnetic_order": "none"}, "notes_on_the_results": {"notes": ["The supercell has 48 atoms, and its images lie 9.6 Å apart. In that cell, at one mean-value k-point, away from Γ, VASP relaxed four starting distortions with PBEsol, in which none bound the electron, and then the likeliest that hadn't stayed localised with r²SCAN. In r²SCAN, at that k-point, the undistorted cell's lowest empty orbital is 55% on S, 20% on Hg, 14% on Ag and 11% on Ge, counting only what lies within spheres about the atoms, which would miss much of it if it is s-like.", "No self-trapped electron was found. Held on and around one Hg (one with 4 S neighbours), it costs 0.77 eV more than a free electron at the conduction-band bottom, and is on the verge of spreading out. So the trapping energy is given as 0. A large polaron, wider than the cell, isn't ruled out."]}, "run_times": {"this_property": ["Our DFT code, r²SCAN DFPT Γ-point phonons, permittivity and Born charges with their ground state (16 atoms, 72 k-points, 294-point k-mesh for the density and further k-points of its own for the field's response): 9.4 min on 16 vCPUs (Intel Xeon).", "pydefect, finite-size charge corrections, 2 runs: 2 to 3 s each on 4 vCPUs (AMD EPYC)."]}}